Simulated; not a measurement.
{"formula": "FeAl2TeO8", "space_group": "Cmmm", "property": "refractive index and optical absorption", "method": {"name": "r²SCAN+U by independent particles, moved to HSE06's gap, without excitons, local fields, phonons or spin–orbit coupling", "program": "dft", "known_error": "We have no test on magnets, and in our tests on 54 other crystals with direct gaps over 1.2 eV, it missed the refractive index measured below the gap by 3% on average."}, "notes": ["In a magnet one shift for all transitions is crude, and those within an ion's own shell, which colour many such crystals, are missing. If p, d or f levels of Te form a band edge, spin–orbit coupling mixes them, which can brighten a weak or forbidden transition, though not one that parity forbids, and can shrink the spread between polarisations.", "The onsets share the error of HSE06's gap. In our tests on 44 magnetic insulators of 3d metals, HSE06 missed the measured gap, mostly an edge of absorption, by 0.7 eV on average, and was usually too wide.", "The remaining notes are on the crystal's structure and ground state.", "In our tests on oxides, the gap in r²SCAN with a U missed measured ones by 0.5 eV on average, and was about as often too wide as too narrow.", "r²SCAN+U can choose the wrong magnetic order, or give one to a crystal that really has none."], "structure": {"cell": {"a": 6.142, "b": 6.376, "c": 5.813}, "sites": [["Fe", "2a", 0, 0, 0], ["Al", "4l", 0, 0.5, 0.2406], ["Te", "2d", 0, 0, 0.5], ["O", "4g", 0.3005, 0, 0], ["O", "4h", 0.3105, 0, 0.5], ["O", "8n", 0, 0.1952, 0.2476]], "relaxed_in": "r²SCAN+U (U = 2.5 eV on Fe)", "starting_structure": "a calculated one from the Alexandria database"}, "values": {"refractive_index_at_long_wavelengths": 2.15, "electronic_permittivity": 4.62, "refractive_index_at_589_nm": 2.24, "refractive_index_at_589_nm_by_polarisation": {"along a": 2.4, "along b": 2.06, "along c": 2.26}, "birefringence_at_long_wavelengths": 0.27, "birefringence_at_589_nm": 0.336, "abbe_number": 15, "onset_of_direct_absorption_at_1_per_μm_eV": 3.3, "onset_above_band_gap_eV": 0.35, "onset_of_direct_absorption_at_10_per_μm_eV": 3.85, "direct_absorption_at_589_nm_per_μm": 0, "efficiency_of_an_ideal_solar_cell_0.5_μm_thick_by_direct_absorption_percent": 2.3}, "ground_state": {"method": "r²SCAN+U", "program": "dft", "energy_above_hull_meV_per_atom": 90, "magnetic_order": "antiferromagnetic"}, "notes_on_the_results": {"notes": ["Every transition is moved up by 1.34 eV, which makes the least direct gap 2.99 eV, as in HSE06. The band gap in HSE06 is 2.94 eV, and without phonons nothing is absorbed between the two.", "The transition across r²SCAN+U's least direct gap is forbidden or nearly so: its Kane energy 2|p|²/m is under 0.01 eV. The first transition at that point whose mean Kane energy is 1 eV or more lies 0.85 eV higher.", "Direct absorption that is under 1 per μm, but can still matter in a thick piece, begins at the least direct gap of 2.99 eV.", "Some polarisation reaches 1 per μm at 3.21 eV, and at 3.53 eV all of them do, a spread of 0.32 eV. By axis, it is first reached at 3.21 eV along a, 3.48 eV along b and 3.31 eV along c. In between, the strongest absorption falls back to 1.7 per μm, at 3.37 eV.", "Up to 10 eV, the mean ε₂, smoothed, has peaks of 4.9 at 4.2 eV, 4.5 at 4.9 eV and 5.0 at 6.6 eV.", "Sunlight (AM1.5G) offers 2.2 mA/cm² above the band gap of 2.94 eV, of which a film 500 nm thick on a mirror, with no reflection at its front, absorbs 0.9 by direct transitions. With only the radiative loss of a perfect absorber with that gap, a film's efficiency would be 2.3%."]}, "run_times": {"this_property": ["HSE06 single point with band energies (24 atoms, 36 k-points, bands at 7 k-points, spin-polarised): 53 s on 16 vCPUs (AMD EPYC).", "r²SCAN+U single point with independent-particle optics, 2 runs (24 atoms, 210 k-points, spin-polarised): 30 s (1 k-point for the optics, 42 empty bands) and 21 min (67 empty bands) on 16 vCPUs (AMD EPYC).", "Together these used 5.9 vCPU-hours."]}}